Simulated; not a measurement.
{"formula": "Ru2TiSn", "space_group": "Fm-3m", "property": "relaxed structure and ground state", "method": {"name": "BLYP", "program": "dft", "in_general": "The crystal is relaxed with density functional theory in a plane-wave PAW code, using BLYP, a GGA functional, with spin. DFT starts from a learned potential's guess (PET-MAD or PET-OMat) where that lies near the starting structure, and from the starting structure too where the guess goes far. A few collinear magnetic orders are tried wherever a moment survives, and the relaxation keeps the starting symmetry unless such an order lowers it. All this is at 0 K, for perfectly ordered crystals, without zero-point energy, spin–orbit coupling, a Hubbard U or long-range dispersion forces."}, "values": {"volume_Å3_per_atom": 16.27, "density_g_per_cm3": 9.41, "formation_energy_eV_per_atom": -0.437, "band_gap_eV": 0.0, "magnetic_order": "none"}, "structure": {"cell": {"a": 6.385}, "sites": [["Ru", "8c", 0.25, 0.25, 0.25], ["Ti", "4a", 0, 0, 0], ["Sn", "4b", 0.5, 0.5, 0.5]], "relaxed_in": "BLYP", "starting_structure": "a calculated one from the Materials Cloud three-dimensional crystals database, as copied in the data set Massive Atomic Diversity", "before_relaxation": {"space_group": "Fm-3m", "cell": {"a": 6.216}, "sites": [["Ru", "8c", 0.25, 0.25, 0.25], ["Ti", "4a", 0, 0, 0], ["Sn", "4b", 0.5, 0.5, 0.5]]}}, "notes_on_the_results": {"notes": ["Relaxed Ru₂TiSn: space group Fm-3m, 4 atoms in the primitive cell, 16.27 Å³ per atom, 9.41 g/cm³", "Neighbours: Ru has 4 Sn at 2.76 Å, 4 Ti at 2.76 Å and 6 Ru at 3.19 Å. Ti has 8 Ru at 2.76 Å and 6 Sn at 3.19 Å. Sn has 8 Ru at 2.76 Å and 6 Ti at 3.19 Å.", "Formation energy: −0.437 eV per atom, from hcp Ru (space group P6_3/mmc), hcp Ti (space group P6_3/mmc) and grey Sn (space group Fd-3m).", "Magnetism: no moments. No lower state came from starting with parallel spins.", "Band gap (BLYP): none, as the valence and conduction bands overlap, by at least 0.03 eV. The density of states at the Fermi level, averaged over about 0.1 eV, is 0.04 per eV per atom."]}, "run_times": {"this_calculation": ["BLYP single point, 4 runs (4 atoms): from 4 s (5×5×5 k-mesh, spin-polarised) to 5 s (8×8×8 k-mesh, spin-polarised, light settings) on 4 vCPUs (Intel Xeon), summing to 17 s.", "BLYP relaxation, 2 runs (4 atoms): 8 s (15×15×15 k-mesh, 3 steps) and 10 s (9×9×9 k-mesh, 5 steps) on 4 vCPUs.", "BLYP single point with band energies, 3 runs (4 atoms, 9×9×9 k-mesh): from 5 s (bands at 132 k-points) to 8 s (bands at 376 k-points) on 4 vCPUs (Intel Xeon), summing to 19 s.", "Together these used 3.6 vCPU-minutes."]}}